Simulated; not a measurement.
{"formula": "Rb2PbCl4F2", "space_group": "C2/m", "property": "spin–orbit splittings at the band edges", "method": {"name": "r²SCAN with spin–orbit coupling", "program": "dft", "known_error": "In our tests on 11 semiconductors with no atom heavier than tellurium, r²SCAN's split-off energies were typically 5% under the measured ones (in Carrier and Wei, arXiv:cond-mat/0403409), while its gaps are usually too narrow, and its spin splittings have had only one test against measurement (Sakano et al., arXiv:1205.3005)."}, "notes": ["The bands, and so the gap, were made self-consistent with spin–orbit coupling, with no atom moved.", "The crystal has an inversion, which with time reversal keeps every level twofold, so no band's spins are split.", "The remaining notes are on the crystal's structure and ground state.", "The gap of a halide in r²SCAN+rVV10 is typically 25 to 35% too narrow, by our tests."], "values": {"r²SCAN_gap_without_the_coupling_eV": 2.27, "r²SCAN_gap_with_the_coupling_eV": 2.29, "valence_top_at": "Γ", "conduction_bottom_at": "Γ", "valence_spin_splitting_meV": 0, "valence_spin_splitting_coefficient_α_eV_Å": 0, "conduction_spin_splitting_meV": 0, "conduction_spin_splitting_coefficient_α_eV_Å": 0}, "structure": {"cell": {"a": 11.386, "b": 7.089, "c": 5.716, "beta": 101.47}, "sites": [["Rb", "4i", 0.3306, 0, 0.6791], ["Pb", "2a", 0, 0, 0], ["Cl", "8j", 0.0987, 0.2549, 0.7997], ["F", "4i", 0.1494, 0, 0.282]], "relaxed_in": "r²SCAN+rVV10", "starting_structure": "a calculated one from the Alexandria database"}, "ground_state": {"method": "r²SCAN+rVV10", "program": "dft", "energy_above_hull_meV_per_atom": 28, "magnetic_order": "none"}, "notes_on_the_results": {"notes": ["Without the coupling, neither edge is a threefold level that lies clear of the other bands, so no split-off energy is given."]}, "run_times": {"this_property": ["r²SCAN single point, 2 runs (9 atoms): 6 s (48 k-points) and 16 s (192 k-points) on 4 vCPUs (Intel Xeon).", "r²SCAN single point with band energies, 2 runs (9 atoms, 48 k-points): 7 s (bands at 5 k-points) and 18 s (bands at 83 k-points) on 4 vCPUs (Intel Xeon).", "r²SCAN+SOC single point with band energies (9 atoms, 48 k-points, with a search for the band edges over many further k-points): 6 s on 16 vCPUs (AMD EPYC).", "Together these used 4.7 vCPU-minutes."]}}